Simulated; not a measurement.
{"formula": "Y5Bi3", "space_group": "P6_3/mcm", "property": "orbital make-up of the electronic states", "method": {"name": "r²SCAN+rVV10, with Löwdin's projections of the states", "program": "our DFT code", "known_error": "In our tests on 61 crystals, our DFT code and VASP agreed within 0.05 eV on a centre and 1 point on a share nine times in ten, but another choice of orbitals often changes a share by 10 to 60% of itself, and typically moves a centre by 0.1 eV, or by 0.3 for an early metal's d and 0.7 for a metal's p."}, "notes": ["Our DFT code projects the states on free atoms' orbitals, made orthogonal by Löwdin's method, and our own script averages over energy, so counts and shares are approximate.", "A shell's centre is the mean energy of the middle 80% of its filled states, over all its element's atoms, and its marks are the means around their 10% and 90% points. Its count includes its share of the bonds, so a formally empty shell has one too.", "Energies are from the Fermi level, and states are counted down to −17 eV. A shell may have gaps between its marks, so its centre is a mean and needn't be a level. Weight in a distant band can pull a mark far out, and the centre too.", "Densities of states are of both spins, and are converged to about 5%, except beside narrow peaks and in dips. Those at the Fermi level are averaged over about 0.1 eV, so beside a steep edge they take in its tail.", "The rest of the states lies in shells that aren't named, such as most elements' outer s, or in no orbital, as between the atoms. Most metals' empty p shells aren't projected on, so their neighbours' counts and shares take in part of that weight.", "The d shell of Y is wide enough to take in part of the neighbours' states, so its weight in the filled states and at the Fermi level can be too high.", "These states are calculated without spin–orbit coupling, which would split Bi 6p."], "caution": "The crystal's structure or ground state is in some doubt; see the notes after the results.", "structure": {"cell": {"a": 9.131, "c": 6.374}, "sites": [["Y", "4d", "1/3", "2/3", 0], ["Y", "6g", 0.2457, 0, 0.25], ["Bi", "6g", 0.6123, 0, 0.25]], "relaxed_in": "r²SCAN+rVV10", "starting_structure": "a calculated one from the Open Quantum Materials Database"}, "values": {"filled_shells": {"Y 4d": {"electrons_per_atom": 2.2, "centre_eV": -1.88, "lower_mark_eV": null, "upper_mark_eV": -0.2}, "Bi 6s": {"electrons_per_atom": 1.6, "centre_eV": -11.58, "lower_mark_eV": -12.0, "upper_mark_eV": -10.5}, "Bi 6p": {"electrons_per_atom": 3.7, "centre_eV": -3.21, "lower_mark_eV": -4.6, "upper_mark_eV": -1.9}}, "states_at_the_fermi_level_per_eV_per_atom": 0.61, "mean_states_per_eV_per_atom_in_ranges_from_the_fermi_level": {"−1.5 to 0 eV": 0.5, "−0.3 to 0 eV": 0.62, "0 to 0.3 eV": 0.59, "0 to 1.5 eV": 0.82}, "shares_at_the_fermi_level_percent": {"Y 4d": 89, "Bi 6p": 4, "the rest": 7}, "states_at_the_fermi_level_per_eV_per_atom_of_its_element": {"Y 4d": 0.86, "Bi 6s": 0.006, "Bi 6p": 0.067}}, "ground_state": {"method": "r²SCAN+rVV10", "program": "our DFT code", "energy_above_hull_meV_per_atom": 0, "magnetic_order": "ferromagnetic", "kind_of_order_is_decided_in_this_method": false}, "notes_on_the_results": {"notes": ["Part of Y 4d lies far down, among the s bands, which pull its lower mark down to −6.4 eV, so that isn't given as a value.", "Within 1.5 eV of the Fermi level the density of states, per eV and atom and averaged over about 0.1 eV, is highest (1.27) at +0.95 eV. Within 1.5 eV of the Fermi level it is lowest (0.065) at −1.40 eV.", "The remaining notes are on the crystal's structure and ground state.", "The magnetic order is undecided, since the lowest states are too close to rank with confidence. DFT often gives a metal weak moments that the real one lacks, so this one's may not be real."]}, "run_times": {"this_property": ["Our DFT code, r²SCAN+rVV10 single point with density of states (16 atoms, 150 k-points, 891-point k-mesh for the density of states, spin-polarised): 2.7 min on 16 vCPUs (Intel Xeon)."]}}